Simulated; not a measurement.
{"formula": "Rb2UI2Cl4", "space_group": "I4/mmm", "property": "Bader charges", "method": {"name": "r²SCAN+U (U = 1 eV on uranium), with Bader's analysis of the density", "program": "our DFT code", "known_error": "In our tests on over 100 crystals, our DFT code's and VASP's mean charges of an element differed by 0.01 e in the median, and by about 0.3 e at most, in perchlorates, where our DFT code's match a calculation with all the electrons."}, "notes": ["A Bader charge is not an oxidation state: in a salt it's usually smaller, and in an alloy it also counts how the atoms share the space.", "Our own script averages the atoms' charges, and gives any maximum of the density on a bond between two like atoms of a non-metal or metalloid to those atoms.", "The values leave out spin–orbit coupling.", "The remaining notes are on the crystal's structure and ground state.", "The ground state's moments on uranium are the spins alone, without the orbital moments that spin–orbit coupling brings. The real moments on uranium, and their order, may be quite different, or they may vanish.", "In our tests on UO₂, CeO₂ and CeF₃, the gap in r²SCAN+U was about 1 to 3 eV too narrow (against the measured gaps in Chen and Kaltsoyannis, J. Phys. Chem. C 126, 11426, 2022; Lukens et al., Chemical Science, 2023; and Itoh et al., Journal of Luminescence, 2009).", "With spin–orbit coupling a gap in r²SCAN+U is usually too narrow, so it needn't be nearer the real one than the gap without.", "r²SCAN+U can choose the wrong magnetic order, or give one to a crystal that really has none."], "caution": "The crystal's structure or ground state is in some doubt; see the notes after the results.", "structure": {"cell": {"a": 7.665, "c": 11.626}, "sites": [["Rb", "4d", 0, 0.5, 0.25], ["U", "2a", 0, 0, 0], ["I", "4e", 0, 0, 0.264], ["Cl", "8h", 0.2398, 0.2398, 0]], "relaxed_in": "r²SCAN+U (U = 1 eV on uranium)", "starting_structure": "a calculated one from the Alexandria database"}, "values": {"mean_charges_e": {"Rb": 0.89, "U": 2.3, "I": -0.65, "Cl": -0.69}, "mean_basin_volumes_Å3": {"Rb": 32.5, "U": 19.5, "I": 52.9, "Cl": 37.0}}, "ground_state": {"method": "r²SCAN+U", "program": "our DFT code", "energy_above_hull_meV_per_atom": 15, "magnetic_order": "ferromagnetic", "kind_of_order_is_decided_in_this_method": false}, "notes_on_the_results": {"notes": ["The remaining notes are on the crystal's structure and ground state.", "The magnetic order is undecided, since the lowest states are too close to rank with confidence. The spins lie 7.7 Å or more apart and hardly couple, so they would be paramagnetic at all but the lowest temperatures."]}, "run_times": {"this_property": ["Our DFT code, r²SCAN+U single point with Bader charges (9 atoms, 128 k-points, spin-polarised): 64 s on 4 vCPUs (Intel Xeon)."]}}